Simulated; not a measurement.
{"formula": "ScWN3", "space_group": "P2_1/m", "property": "Seebeck coefficient against doping and temperature", "of": {"carriers": "electrons"}, "method": {"name": "Boltzmann equation at a constant relaxation time, on HSE06's bands with spin–orbit coupling, as our own script fitted them to its levels and r²SCAN's", "program": "The DFT code and BoltzTraP2 26.3.1", "known_error": "In our only tests with gaps over 1 eV in r²SCAN, on three oxides and TiCoSb, whose gaps reach 2.2 eV, it fell short of all 14 measured coefficients, typically by a third."}, "notes": ["BoltzTraP2 interpolated the bands from 381 k-points that symmetry leaves distinct, and misses further points near the edges by about 1 meV.", "Each mass is that of one parabolic band with as many electrons and the same conductivity or Seebeck coefficient.", "The values without an axis are for grains of all orientations side by side. In so low a symmetry the axes are the conductivity's principal ones, which are found anew at each doping and temperature.", "While one sign of carrier conducts, the coefficient depends on how the relaxation time changes with energy, and not on its length. The second set of values has scattering in proportion to the density of states, which in doped crystals missed measurements by more, nearly always falling short, and sometimes had the wrong sign.", "Doping only moves the Fermi level in the static crystal's bands, which is crude at 10²¹ per cm³. Phonon drag and polarons are left out, and whether the crystal can be so doped or so heated isn't calculated.", "The remaining notes are on the crystal's structure and ground state.", "The gap in r²SCAN is typically 20 to 30% too narrow, by our tests."], "structure": {"cell": {"a": 5.319, "b": 3.466, "c": 7.907, "beta": 107.91}, "sites": [["Sc", "2e", 0.0291, 0.25, 0.3276], ["W", "2e", 0.4823, 0.25, 0.8165], ["N", "2e", 0.2062, 0.25, 0.606], ["N", "2e", 0.6291, 0.25, 0.1129], ["N", "2e", 0.783, 0.25, 0.759]], "relaxed_in": "r²SCAN", "starting_structure": "a calculated one from the Open Quantum Materials Database"}, "values": {"net_doping_per_cm3": [1e+18, 1e+19, 1e+20, 1e+21], "seebeck_coefficient_microvolt_per_K": {"300 K": [-460, -266, -103, -52], "600 K": [-565, -368, -189, -96], "900 K": [-646, -449, -263, -132]}, "seebeck_coefficient_with_scattering_by_density_of_states_microvolt_per_K": {"300 K": [-405, -215, -63, 9], "600 K": [-495, -298, -116, 5], "900 K": [-552, -355, -165, -20]}, "seebeck_coefficient_by_axis_microvolt_per_K": {"best conducting": {"300 K": [-460, -266, -103, -49], "600 K": [-563, -366, -186, -91], "900 K": [-641, -444, -257, -126]}, "second": {"300 K": [-462, -268, -105, -61], "600 K": [-571, -375, -198, -109], "900 K": [-661, -464, -279, -147]}, "third": {"300 K": [-459, -265, -100, -40], "600 K": [-557, -360, -179, -73], "900 K": [-628, -431, -243, -108]}}, "conductivity_over_relaxation_time_1e18_per_ohm_m_s": {"300 K": [0.036, 0.36, 3.4, 25], "600 K": [0.033, 0.33, 3.1, 23], "900 K": [0.028, 0.28, 2.7, 21]}, "conductivity_over_relaxation_time_by_axis_1e18_per_ohm_m_s": {"best conducting": {"300 K": [0.05, 0.49, 4.6, 32], "600 K": [0.044, 0.44, 4.2, 29], "900 K": [0.037, 0.37, 3.5, 26]}, "second": {"300 K": [0.038, 0.37, 3.5, 30], "600 K": [0.035, 0.35, 3.3, 28], "900 K": [0.031, 0.31, 3.0, 26]}, "third": {"300 K": [0.022, 0.22, 2.0, 13], "600 K": [0.019, 0.19, 1.8, 11], "900 K": [0.016, 0.15, 1.4, 9.5]}}, "fermi_level_above_the_conduction_band_bottom_eV": {"300 K": [-0.07, -0.01, 0.09, 0.32], "600 K": [-0.21, -0.08, 0.06, 0.29], "900 K": [-0.37, -0.19, 0.0, 0.25]}, "conductivity_mass_in_electron_masses": {"300 K": [0.77, 0.78, 0.84, 1.1], "600 K": [0.86, 0.86, 0.91, 1.2], "900 K": [1.0, 1.0, 1.1, 1.4]}, "seebeck_mass_in_electron_masses": {"300 K": [0.77, 0.78, 0.8, 1.8], "600 K": [0.87, 0.87, 0.94, 1.7], "900 K": [1.1, 1.1, 1.2, 1.7]}, "highest_power_factor_over_relaxation_time_1e10_W_per_m_K2_s": {"300 K": 6.7, "600 K": 21, "900 K": 36}, "doping_at_that_power_factor_per_cm3": {"300 K": 1e+21, "600 K": 1e+21, "900 K": 1e+21}, "seebeck_coefficient_at_that_power_factor_microvolt_per_K": {"300 K": -52, "600 K": -96, "900 K": -132}, "with_a_coefficient_of_at_least_100_microvolt_per_K": {"highest_power_factor_over_relaxation_time_1e10_W_per_m_K2_s": {"300 K": 3.7, "600 K": 20}, "doping_at_that_power_factor_per_cm3": {"300 K": 6e+19, "600 K": 8e+20}, "seebeck_coefficient_at_that_power_factor_microvolt_per_K": {"300 K": -132, "600 K": -101}}, "gap_of_these_bands_eV": 2.6}, "ground_state": {"method": "r²SCAN", "program": "dft", "energy_above_hull_meV_per_atom": 4, "magnetic_order": "none"}, "notes_on_the_results": {"notes": ["The bands are r²SCAN's, corrected by a fit to HSE06's own levels at 57 k-points. Near the edges the fit misses a point that is left out of it by about 3 meV, on average.", "The bands have a gap of 2.60 eV, against a gap of 1.85 eV in r²SCAN with spin–orbit coupling.", "Within 0.3 eV of their bottom, the conduction bands have minima at Γ (one valley) and at a point near k = (0.5, 0.23, 0) (2 valleys, 0.24 eV higher). Here k is in the reciprocal axes of the conventional cell. Valleys with a barrier of under 15 meV between them count as one.", "The highest power factor is sought among the dopings of 10¹⁷ to 10²¹ per cm³ that give the coefficient the carriers' own sign, and leave the Fermi level within 0.5 eV of the gap. At 300, 600 and 900 K it is still rising at one of those limits. At 300 and 600 K its coefficient is under 100 μV/K in size, so the carriers' own conduction of heat would leave a poor thermoelectric."]}, "run_times": {"this_property": ["r²SCAN+SOC single point with band energies, 6 runs (10 atoms, 72 k-points): from 10 s (bands at 16 k-points) to 19 s (bands at 135 k-points) on 16 vCPUs (AMD EPYC), summing to 85 s.", "Gaussian-process model of a hybrid's correction to the bands, 3 runs: 2 s each on 4 vCPUs (AMD EPYC), summing to 6 s.", "HSE06+SOC single point with band energies, 2 runs (10 atoms, 36 k-points, light settings): 62 s (bands at 18 k-points) and 65 s (bands at 23 k-points) on 16 vCPUs (AMD EPYC).", "BoltzTraP2, band interpolation and Boltzmann transport (10 atoms, 9 bands, 381 irreducible k-points): 7 s on 4 vCPUs (AMD EPYC).", "BoltzTraP2, band interpolation and search for valleys (10 atoms, 9 bands, 381 irreducible k-points): 4 s on 4 vCPUs (AMD EPYC).", "Together these used 58 vCPU-minutes."]}}